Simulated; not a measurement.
{"material": "amorphous Sc₀.₇La₀.₃O₁.₅ on 4H-SiC", "family": "amorphous insulators on GaN and silicon carbide", "design": {"channel": "4H-SiC", "host": "Sc", "guest": "La", "share": 0.3, "nitrogen": 0}, "what": "one cell of amorphous Sc₀.₇La₀.₃O₁.₅", "formula": "La12Sc28O60", "method": "Quenched from the melt with the learned potential PET-MAD, which also gave the vibrations, and relaxed with its cell in r²SCAN (our DFT code). The gap with vibrations is from one snapshot, so its difference from the gap at rest is noisy. A gap is at Γ. It passes over one filled level for every 20 anions, and up to as many empty ones that are spread over fewer than ten atoms. Our DFT code is version 0.2.0, and VASP is version 6.6.1, in our patched build r10. PET-MAD gives forces in two ways, as the gradient of its energy and by a quicker direct prediction, which needn't agree with it. This cell was quenched with the gradient, and the glasses in the method's own check against measurements with the direct forces. The optical permittivity is from r²SCAN in VASP.", "check_against_measurements": {"summary": "Barriers for holes were compared with 18 photoemission values from three groups, mostly of simple oxides on GaN. A change of insulator within one group's values was 0.63 eV off, against 1.03 eV for predicting no change, but among the metal oxides alone it was hardly better than predicting no change. Barriers for electrons failed the same check (1.6 eV off, no better than no change), and oxynitrides, the interface's own dipole and the other properties are unchecked.", "properties": {"barrier for holes": {"bar": "missed, with an error in a change of 0.63 eV, where 0.5 was allowed and predicting no change gives 1.03", "least_change_taken_as_resolved": "0.65 eV"}}, "failed": {"barrier for electrons": "an error in a change of 1.63 eV, against a bar of 0.50 and 1.60 for predicting no change"}}, "known_limit": "Against 12 measured cases on GaN and SiC, ten of this method's conduction edges were within about 0.8 eV, as often high as low. MgO's was about 3 eV too low, and that of an oxide of Al and Ti 1.5 eV too high. So a change in the barrier for electrons between insulators was no better than predicting none.", "caveats": ["By our own rule, a cell is partly crystallised if its cations' strongest Bragg peak is over half a perfect crystal's. Glassy ones have 0.15 to 0.4 of it, and some lie between.", "The hybrid's gaps of these glasses can miss those of real films by about 2 eV either way. Silica's is 9.9 eV against a measured 8.9 (Afanas'ev and Stesmans, 2000), and MgO's barriers on GaN are 2.3 eV for holes and 0.1 for electrons, against a measured 1.2 and 2.8 (Supardan and colleagues, 2019)."], "quench_ps": 13.8, "partly_crystallised": false, "density_g_cm3": 4.427, "optical_permittivity_zz": 4.02, "gap_ev": {"r2scan": 4.066, "hse06": 5.088, "dielectric_dependent_pbe0": 5.823, "dielectric_dependent_pbe0_with_vibrations": 5.415}, "cations": {"La": {"anions_around": 7.0, "median_bond_angstrom": 2.489}, "Sc": {"anions_around": 5.429, "median_bond_angstrom": 2.075}}, "largest_force_left_ev_angstrom": 0.031, "structure_from_learned_potential": {"lattice_angstrom": [[11.368, 0.0, 0.0], [0.0, 11.368, 0.0], [0.0, 0.0, 11.368]], "sites_fractional": [["O", 0.3587, 0.2468, 0.8269], ["La", 0.2, 0.2229, 0.6974], ["Sc", 0.3862, 0.0534, 0.1462], ["La", 0.5559, 0.3436, 0.872], ["O", 0.9335, 0.7465, 0.4506], ["O", 0.2396, 0.4348, 0.7027], ["O", 0.8016, 0.2623, 0.618], ["La", 0.5932, 0.4942, 0.4156], ["La", 0.5258, 0.6802, 0.6759], ["Sc", 0.5848, 0.2539, 0.1993], ["O", 0.7761, 0.9942, 0.4812], ["O", 0.8472, 0.0024, 0.7387], ["Sc", 0.2322, 0.8164, 0.717], ["Sc", 0.8297, 0.206, 0.0978], ["O", 0.4103, 0.4172, 0.0128], ["O", 0.7751, 0.3238, 0.8515], ["O", 0.8416, 0.852, 0.9288], ["O", 0.53, 0.0681, 0.5166], ["Sc", 0.6468, 0.1973, 0.5499], ["O", 0.4198, 0.6721, 0.0576], ["Sc", 0.3976, 0.1993, 0.4552], ["La", 0.6961, 0.9371, 0.0642], ["O", 0.6595, 0.7228, 0.5032], ["O", 0.9263, 0.5003, 0.8559], ["O", 0.361, 0.722, 0.8097], ["Sc", 0.2156, 0.4558, 0.3841], ["O", 0.7968, 0.5325, 0.3774], ["Sc", 0.625, 0.8994, 0.4959], ["O", 0.4674, 0.4896, 0.7641], ["Sc", 0.8385, 0.4228, 0.709], ["O", 0.6068, 0.1553, 0.7368], ["O", 0.8511, 0.7587, 0.688], ["Sc", 0.4205, 0.4973, 0.1705], ["O", 0.066, 0.6912, 0.2355], ["O", 0.9215, 0.1493, 0.2512], ["O", 0.3869, 0.8585, 0.6108], ["O", 0.3157, 0.0991, 0.5821], ["Sc", 0.489, 0.7731, 0.2309], ["O", 0.087, 0.8939, 0.813], ["O", 0.9378, 0.3333, 0.0461], ["O", 0.071, 0.1417, 0.8573], ["Sc", 0.0192, 0.3152, 0.8869], ["Sc", 0.9484, 0.9977, 0.8932], ["O", 0.7078, 0.2408, 0.3797], ["Sc", 0.806, 0.4545, 0.9909], ["O", 0.4881, 0.9149, 0.0945], ["La", 0.9561, 0.9097, 0.5789], ["O", 0.5237, 0.8831, 0.3558], ["O", 0.2488, 0.1136, 0.0586], ["La", 0.8444, 0.7022, 0.2524], ["O", 0.6033, 0.8982, 0.6774], ["O", 0.0356, 0.9737, 0.0462], ["Sc", 0.7413, 0.8576, 0.7798], ["O", 0.8837, 0.5835, 0.0858], ["O", 0.705, 0.3343, 0.1028], ["O", 0.517, 0.3153, 0.5397], ["O", 0.1461, 0.6285, 0.009], ["O", 0.0643, 0.3965, 0.3253], ["O", 0.3141, 0.7754, 0.2858], ["Sc", 0.4084, 0.834, 0.9426], ["O", 0.102, 0.9225, 0.3457], ["O", 0.597, 0.793, 0.8962], ["O", 0.6879, 0.107, 0.1793], ["O", 0.1561, 0.5813, 0.4846], ["O", 0.1663, 0.3706, 0.9636], ["Sc", 0.0959, 0.5192, 0.6443], ["Sc", 0.2235, 0.7211, 0.1439], ["Sc", 0.0092, 0.9902, 0.2167], ["Sc", 0.4549, 0.0107, 0.6821], ["O", 0.366, 0.1004, 0.3135], ["La", 0.9871, 0.6974, 0.8924], ["Sc", 0.5965, 0.6617, 0.0144], ["O", 0.6694, 0.753, 0.1445], ["La", 0.3147, 0.9261, 0.4303], ["O", 0.3371, 0.9621, 0.8286], ["La", 0.893, 0.3596, 0.4233], ["O", 0.8453, 0.9217, 0.2323], ["O", 0.532, 0.6011, 0.2566], ["La", 0.065, 0.4799, 0.1331], ["Sc", 0.1888, 0.9932, 0.9445], ["O", 0.6529, 0.5214, 0.941], ["Sc", 0.3125, 0.2641, 0.992], ["O", 0.7078, 0.5256, 0.6422], ["O", 0.1326, 0.654, 0.7495], ["O", 0.2808, 0.3297, 0.4925], ["O", 0.4771, 0.3673, 0.2824], ["O", 0.9317, 0.5019, 0.574], ["O", 0.15, 0.8376, 0.5591], ["Sc", 0.8123, 0.6397, 0.5489], ["O", 0.2595, 0.862, 0.0388], ["O", 0.4386, 0.5645, 0.5297], ["O", 0.026, 0.3427, 0.7111], ["Sc", 0.3934, 0.4258, 0.6163], ["Sc", 0.7793, 0.0743, 0.3252], ["La", 0.2885, 0.5418, 0.8783], ["O", 0.2578, 0.5244, 0.2222], ["Sc", 0.7723, 0.1637, 0.7758], ["O", 0.8118, 0.103, 0.955], ["O", 0.4707, 0.1908, 0.0778], ["Sc", 0.1035, 0.7387, 0.4035]]}, "structure_after_r2scan": {"lattice_angstrom": [[11.365, 0.046, 0.28], [0.046, 11.356, 0.122], [0.28, 0.122, 11.302]], "sites_fractional": [["O", 0.354, 0.2479, 0.822], ["La", 0.2023, 0.2279, 0.695], ["Sc", 0.3728, 0.04, 0.1383], ["La", 0.5568, 0.3382, 0.8795], ["O", 0.9417, 0.7437, 0.4473], ["O", 0.2407, 0.4387, 0.7018], ["O", 0.8082, 0.2664, 0.621], ["La", 0.5999, 0.4847, 0.4003], ["La", 0.54, 0.6693, 0.6773], ["Sc", 0.5494, 0.2369, 0.186], ["O", 0.7749, 0.9962, 0.4815], ["O", 0.8548, 0.0061, 0.7349], ["Sc", 0.2313, 0.8097, 0.7138], ["Sc", 0.8124, 0.2123, 0.0966], ["O", 0.4008, 0.406, 0.0157], ["O", 0.7796, 0.3238, 0.8582], ["O", 0.8399, 0.8547, 0.9259], ["O", 0.5364, 0.0724, 0.5149], ["Sc", 0.6529, 0.1961, 0.5567], ["O", 0.413, 0.6702, 0.0592], ["Sc", 0.4101, 0.2039, 0.4489], ["La", 0.6945, 0.9386, 0.0685], ["O", 0.6695, 0.725, 0.4946], ["O", 0.9192, 0.5081, 0.8544], ["O", 0.3639, 0.7227, 0.8105], ["Sc", 0.2224, 0.4466, 0.38], ["O", 0.8033, 0.5305, 0.3763], ["Sc", 0.6236, 0.8991, 0.4968], ["O", 0.4694, 0.4833, 0.7639], ["Sc", 0.8405, 0.4269, 0.7131], ["O", 0.6149, 0.1558, 0.7428], ["O", 0.8471, 0.7608, 0.6831], ["Sc", 0.4179, 0.494, 0.1643], ["O", 0.0669, 0.6949, 0.2331], ["O", 0.9154, 0.1531, 0.2403], ["O", 0.3843, 0.866, 0.6106], ["O", 0.3168, 0.1003, 0.5763], ["Sc", 0.4844, 0.772, 0.241], ["O", 0.0972, 0.8949, 0.8131], ["O", 0.9253, 0.3411, 0.0532], ["O", 0.0732, 0.1431, 0.8614], ["Sc", 0.0137, 0.3134, 0.8929], ["Sc", 0.9523, 0.9969, 0.89], ["O", 0.7221, 0.2479, 0.3906], ["Sc", 0.7998, 0.4617, 0.9929], ["O", 0.487, 0.9061, 0.1036], ["La", 0.9589, 0.911, 0.5593], ["O", 0.5127, 0.8766, 0.3662], ["O", 0.2321, 0.1126, 0.0662], ["La", 0.8485, 0.7108, 0.2558], ["O", 0.6011, 0.8952, 0.678], ["O", 0.033, 0.9595, 0.0426], ["Sc", 0.7429, 0.8634, 0.7776], ["O", 0.8799, 0.5892, 0.0842], ["O", 0.6761, 0.329, 0.093], ["O", 0.5235, 0.3146, 0.5377], ["O", 0.1463, 0.6323, 0.0088], ["O", 0.0751, 0.3854, 0.3251], ["O", 0.3006, 0.7743, 0.294], ["Sc", 0.4146, 0.8318, 0.94], ["O", 0.0897, 0.9383, 0.3539], ["O", 0.5996, 0.7951, 0.9057], ["O", 0.675, 0.1092, 0.1878], ["O", 0.1628, 0.575, 0.479], ["O", 0.1572, 0.3714, 0.9665], ["Sc", 0.0978, 0.5212, 0.6443], ["Sc", 0.2288, 0.7181, 0.1401], ["Sc", 0.0072, 0.9966, 0.2126], ["Sc", 0.4512, 0.0101, 0.6829], ["O", 0.3936, 0.1105, 0.2974], ["La", 0.9849, 0.6993, 0.8972], ["Sc", 0.5965, 0.6639, 0.0307], ["O", 0.6707, 0.7582, 0.1559], ["La", 0.312, 0.9341, 0.4346], ["O", 0.3473, 0.9674, 0.8361], ["La", 0.8987, 0.3554, 0.4286], ["O", 0.843, 0.927, 0.2332], ["O", 0.5362, 0.5941, 0.239], ["La", 0.0603, 0.4813, 0.1363], ["Sc", 0.189, 0.9915, 0.9454], ["O", 0.6447, 0.5257, 0.9474], ["Sc", 0.3004, 0.2587, 0.9884], ["O", 0.7102, 0.5314, 0.6512], ["O", 0.1343, 0.6538, 0.7493], ["O", 0.2875, 0.3282, 0.4971], ["O", 0.4613, 0.3608, 0.2854], ["O", 0.9361, 0.5035, 0.5742], ["O", 0.1548, 0.8294, 0.5537], ["Sc", 0.8179, 0.6406, 0.5466], ["O", 0.2678, 0.8714, 0.0489], ["O", 0.4546, 0.5618, 0.528], ["O", 0.0258, 0.3459, 0.7162], ["Sc", 0.3996, 0.424, 0.6165], ["Sc", 0.7755, 0.0812, 0.3256], ["La", 0.2877, 0.5395, 0.8767], ["O", 0.2562, 0.5277, 0.2186], ["Sc", 0.7803, 0.1663, 0.7763], ["O", 0.816, 0.1047, 0.9578], ["O", 0.4611, 0.1751, 0.0546], ["Sc", 0.1175, 0.7334, 0.3974]]}, "run_times": ["r²SCAN and HSE06 on the channel's crystal in our DFT code (8 atoms): 8 s on 16 vCPUs (Intel Xeon).", "melt and quench of the insulator on the channel with PET-MAD, 10 runs (280 atoms): 699 to 2,310 s each on 16 vCPUs (AMD EPYC, Intel Xeon).", "r²SCAN relaxation of the stack in our DFT code, 10 runs (376 atoms): 178 to 380 s each on 16 vCPUs (AMD EPYC, Intel Xeon).", "melt, quench and vibrations of the glass with PET-MAD, on its energy's gradient, 6 runs (100 atoms): 1,749 to 1,962 s each on 4 vCPUs (Intel Xeon).", "r²SCAN relaxation of the glass in our DFT code, 6 runs (100 atoms): 109 to 480 s each on 16 vCPUs (AMD EPYC).", "levels of the glass in our DFT code, once with HSE06 and twice with dielectric-dependent PBE0, 6 runs (100 atoms): 213 to 398 s each on 16 vCPUs (AMD EPYC, Intel Xeon)."]}